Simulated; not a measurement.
{"material": "amorphous Sc₀.₆Tb₀.₄O₁.₅ on Si", "family": "amorphous insulators on silicon, germanium and other cubic channels", "design": {"channel": "Si", "host": "Sc", "guest": "Tb", "share": 0.4, "nitrogen": 0}, "what": "one periodic stack of amorphous Sc₀.₆Tb₀.₄O₁.₅ and Si(001), with two interfaces", "formula": "Sc28Tb18O85Si88", "method": "A stack is periodic, with two abrupt interfaces on Si(001), and has no native oxide, interlayer, hydrogen or fixed charge. The insulator has just enough extra anions to take the electrons of the faces' cut bonds. The insulator was melted and quenched between the faces by the learned potential PET-MAD, with every mass set to 25 u, under restraints that keep the channel whole, its back bonds free of anions, the anions apart and the film unpolarised. Then r²SCAN relaxed it for up to about eight steps at one k-point, with the channel's inner planes held, and lined up the two sides by the potentials at their atoms. The insulator's edges are medians over 6 cells of the glass alone, which PET-MAD quenched and r²SCAN relaxed. They are from PBE0 with 1/ε∞ of exact exchange, in one snapshot of PET-MAD's zero-point and 300 K vibrations. The channel's edges are HSE06's at r²SCAN's lattice, with the valence edge raised as spin–orbit coupling raises r²SCAN's. The code is our DFT code, but for the channel's lattice and spin–orbit shift and the glass's ε∞, which are VASP's.", "check_against_measurements": {"summary": "This method failed its check, against internal photoemission from one group on 12 channels and photoemission from seven groups on silicon. Between channels, a change in the insulator's conduction edge over the channel's valence edge was 0.68 eV off (root mean square), where 0.5 was allowed and predicting no change gives 0.70. A change of insulator was 0.69 eV off for electrons, against 0.64, and 0.87 for holes, against 0.92. Without silica, both were about twice as far off as predicting no change. Against internal photoemission, the conduction edges of insulators other than silica lay 0.5 eV too low on silicon, on average, and 0.5 eV too high on germanium. Barriers for holes were 0.7 eV too high on average, and Al₂O₃'s and HfO₂'s on silicon 0.9 to 2.3 eV too high. Nine of the alloy channels weren't compared, SiGe among them. The channel's gap, which the barrier for electrons subtracts, is unchecked, as are the density, the permittivity and the bonds.", "properties": {}}, "known_limit": "Where our DFT code holds a lanthanide's 4f shell in the core, it uses pslibrary's PAW files with an added f projector. That projector was set by agreement with VASP, so a repeat in VASP isn't wholly independent.", "caveats": ["The potential feels no long-range field, and it sets where the ions near the interface end up, and so the interface's dipole. Melting eight pairs again in r²SCAN moved their mean barriers by up to 0.7 eV, and the standard errors leave that out.", "A stack has a gap if r²SCAN gives it over 0.3 eV at its one k-point. The others are averaged in, and the mean is unsound if they are the majority.", "The learned potential treated Tb as Y. DFT has Tb with its 4f shell in the core, so the edges leave out any 4f levels.", "By our own rule, a cell is partly crystallised if its cations' strongest Bragg peak is over half a perfect crystal's. Glassy ones have 0.15 to 0.4 of it, and some lie between.", "The hybrid's gaps of these glasses can miss those of real films by about 2 eV either way. Silica's is 9.9 eV against a measured 8.9 (Afanas'ev and Stesmans, 2000)."], "against_photoemission": "This very pair wasn't compared. In the check's Sc₂O₃ on Si, the insulator's conduction edge over the channel's valence edge is 0.33 eV below one group's measured value, and the barrier for holes is 0.51 eV above what follows from that group's gap of the insulator. This design may miss by another amount.", "this_stack": {"electron_barrier_ev": 1.732, "hole_barrier_ev": 2.764, "r2scan_gap_at_one_k_point_ev": 1.274}, "mean_of_all_stacks": {"electron_barrier_ev": 1.682, "hole_barrier_ev": 2.811, "percent_with_a_gap": 90.0}, "partly_crystallised": false, "strongest_bragg_peak_of_the_cations": 0.299, "mean_atom_of_the_channel_faces": {"bonds_to_insulator_anions": 2.0, "bonds_to_insulator_cations": 0.0, "bonds_along_the_face": 0.0, "share_with_under_four_bonds": 0.0}, "largest_force_left_ev_angstrom": 0.099, "quench_ps": 13.8, "structure_from_learned_potential": {"lattice_angstrom": [[10.88, 0.0, 0.0], [0.0, 10.88, 0.0], [0.0, 0.0, 31.109]], "sites_fractional": [["Si", 0.9806, 0.9709, 0.4463], ["Si", 0.2601, 0.2729, 0.4338], ["Si", 0.9752, 0.4813, 0.437], ["Si", 0.2745, 0.7623, 0.4324], ["Si", 0.4731, 0.9873, 0.434], ["Si", 0.7734, 0.2646, 0.4398], ["Si", 0.4752, 0.4725, 0.4388], ["Si", 0.764, 0.7651, 0.4392], ["Si", 0.1211, 0.3825, 0.3917], ["Si", 0.3657, 0.1264, 0.3913], ["Si", 0.1211, 0.8736, 0.3961], ["Si", 0.3818, 0.6188, 0.3918], ["Si", 0.6272, 0.3717, 0.3965], ["Si", 0.8798, 0.1176, 0.3981], ["Si", 0.6243, 0.8765, 0.3953], ["Si", 0.8692, 0.6251, 0.3947], ["Si", 0.9991, 0.2455, 0.3511], ["Si", 0.2424, 0.9973, 0.3497], ["Si", 0.9998, 0.7481, 0.351], ["Si", 0.2497, 0.5027, 0.3486], ["Si", 0.5019, 0.2495, 0.3505], ["Si", 0.7514, 0.0017, 0.3515], ["Si", 0.5041, 0.7494, 0.3498], ["Si", 0.7458, 0.4987, 0.3507], ["Si", 0.125, 0.125, 0.306], ["Si", 0.375, 0.375, 0.306], ["Si", 0.125, 0.625, 0.306], ["Si", 0.375, 0.875, 0.306], ["Si", 0.625, 0.125, 0.306], ["Si", 0.875, 0.375, 0.306], ["Si", 0.625, 0.625, 0.306], ["Si", 0.875, 0.875, 0.306], ["Si", 0.0, 0.0, 0.2623], ["Si", 0.25, 0.25, 0.2623], ["Si", 0.0, 0.5, 0.2623], ["Si", 0.25, 0.75, 0.2623], ["Si", 0.5, 0.0, 0.2623], ["Si", 0.75, 0.25, 0.2623], ["Si", 0.5, 0.5, 0.2623], ["Si", 0.75, 0.75, 0.2623], ["Si", 0.125, 0.375, 0.2186], ["Si", 0.375, 0.125, 0.2186], ["Si", 0.125, 0.875, 0.2186], ["Si", 0.375, 0.625, 0.2186], ["Si", 0.625, 0.375, 0.2186], ["Si", 0.875, 0.125, 0.2186], ["Si", 0.625, 0.875, 0.2186], ["Si", 0.875, 0.625, 0.2186], ["Si", 0.0, 0.25, 0.1749], ["Si", 0.25, 0.0, 0.1749], ["Si", 0.0, 0.75, 0.1749], ["Si", 0.25, 0.5, 0.1749], ["Si", 0.5, 0.25, 0.1749], ["Si", 0.75, 0.0, 0.1749], ["Si", 0.5, 0.75, 0.1749], ["Si", 0.75, 0.5, 0.1749], ["Si", 0.125, 0.125, 0.1311], ["Si", 0.375, 0.375, 0.1311], ["Si", 0.125, 0.625, 0.1311], ["Si", 0.375, 0.875, 0.1311], ["Si", 0.625, 0.125, 0.1311], ["Si", 0.875, 0.375, 0.1311], ["Si", 0.625, 0.625, 0.1311], ["Si", 0.875, 0.875, 0.1311], ["Si", 0.0012, 0.0, 0.0851], ["Si", 0.2489, 0.2513, 0.0844], ["Si", 0.0023, 0.501, 0.087], ["Si", 0.2556, 0.7454, 0.0864], ["Si", 0.4983, 0.0008, 0.0861], ["Si", 0.7547, 0.2458, 0.0882], ["Si", 0.4996, 0.5018, 0.0855], ["Si", 0.7498, 0.7518, 0.0848], ["Si", 0.1285, 0.3849, 0.0399], ["Si", 0.3751, 0.1251, 0.0401], ["Si", 0.1313, 0.8714, 0.0434], ["Si", 0.3793, 0.625, 0.0376], ["Si", 0.6321, 0.3728, 0.0464], ["Si", 0.8785, 0.1298, 0.04], ["Si", 0.6222, 0.8777, 0.04], ["Si", 0.8818, 0.6267, 0.0422], ["Si", 0.9798, 0.2846, 0.9972], ["Si", 0.2677, 0.9769, 0.9971], ["Si", 0.0282, 0.7308, 0.9976], ["Si", 0.2361, 0.5224, 0.9907], ["Si", 0.5241, 0.2392, 0.001], ["Si", 0.7271, 0.0272, 0.9981], ["Si", 0.4811, 0.7738, 0.9924], ["Si", 0.7665, 0.4847, 0.0022], ["O", 0.6938, 0.9363, 0.6429], ["O", 0.873, 0.5226, 0.6274], ["O", 0.7123, 0.9622, 0.5422], ["O", 0.1303, 0.6288, 0.9797], ["Sc", 0.6327, 0.116, 0.908], ["O", 0.6796, 0.2048, 0.5852], ["O", 0.6707, 0.3997, 0.6458], ["O", 0.7645, 0.7633, 0.7858], ["O", 0.3983, 0.3101, 0.5938], ["O", 0.3266, 0.1888, 0.7899], ["O", 0.4539, 0.9593, 0.8234], ["Tb", 0.8757, 0.8881, 0.7421], ["Sc", 0.134, 0.1357, 0.9083], ["O", 0.7182, 0.9907, 0.8625], ["Sc", 0.7943, 0.3706, 0.5897], ["O", 0.411, 0.1214, 0.6677], ["Sc", 0.6035, 0.889, 0.5909], ["Tb", 0.1263, 0.659, 0.5305], ["O", 0.5964, 0.2816, 0.7789], ["Sc", 0.9361, 0.4267, 0.771], ["O", 0.198, 0.1407, 0.5746], ["Sc", 0.3911, 0.1188, 0.8543], ["O", 0.7789, 0.4981, 0.8808], ["O", 0.331, 0.4378, 0.8209], ["Sc", 0.4561, 0.8519, 0.8911], ["O", 0.484, 0.3003, 0.9568], ["O", 0.0779, 0.9662, 0.7574], ["O", 0.449, 0.0559, 0.5602], ["O", 0.7065, 0.7359, 0.5785], ["O", 0.5263, 0.2418, 0.8707], ["O", 0.147, 0.1686, 0.6948], ["O", 0.9912, 0.0076, 0.8995], ["O", 0.0324, 0.0105, 0.4921], ["O", 0.0054, 0.4833, 0.7109], ["O", 0.2288, 0.6939, 0.4742], ["O", 0.7725, 0.506, 0.7903], ["O", 0.7401, 0.5765, 0.6991], ["Sc", 0.7104, 0.164, 0.7474], ["Tb", 0.0797, 0.9673, 0.5619], ["Tb", 0.1721, 0.3244, 0.8259], ["O", 0.9003, 0.0415, 0.6971], ["Tb", 0.3956, 0.6247, 0.8314], ["O", 0.3023, 0.7667, 0.8729], ["O", 0.3311, 0.9608, 0.7288], ["Sc", 0.631, 0.8952, 0.8143], ["O", 0.5241, 0.7423, 0.943], ["O", 0.029, 0.2344, 0.8637], ["O", 0.1996, 0.0133, 0.9528], ["O", 0.3757, 0.3606, 0.4516], ["Sc", 0.403, 0.3719, 0.9074], ["Tb", 0.3231, 0.7478, 0.6133], ["O", 0.8483, 0.2938, 0.7356], ["O", 0.983, 0.7872, 0.5478], ["O", 0.9844, 0.7979, 0.9537], ["O", 0.5526, 0.7469, 0.8489], ["Tb", 0.2659, 0.9187, 0.7974], ["Sc", 0.666, 0.6249, 0.7523], ["Sc", 0.8274, 0.4119, 0.6828], ["Sc", 0.9993, 0.1399, 0.7394], ["Sc", 0.6347, 0.1182, 0.5297], ["Sc", 0.6408, 0.6167, 0.9095], ["Sc", 0.2887, 0.4582, 0.6031], ["O", 0.3741, 0.8736, 0.4502], ["O", 0.7573, 0.9854, 0.9493], ["O", 0.4909, 0.5488, 0.765], ["Sc", 0.8595, 0.8716, 0.9116], ["O", 0.4882, 0.775, 0.5468], ["O", 0.4501, 0.8971, 0.6294], ["O", 0.8644, 0.0822, 0.7812], ["O", 0.869, 0.8656, 0.4574], ["Sc", 0.1536, 0.3571, 0.7033], ["O", 0.6764, 0.4947, 0.5649], ["O", 0.6562, 0.9781, 0.7541], ["O", 0.518, 0.5318, 0.4831], ["O", 0.6283, 0.1377, 0.9825], ["O", 0.2865, 0.4713, 0.9457], ["Sc", 0.8124, 0.8123, 0.5327], ["Sc", 0.3937, 0.9014, 0.52], ["Sc", 0.3843, 0.6733, 0.726], ["O", 0.7652, 0.7355, 0.8912], ["O", 0.196, 0.9278, 0.6277], ["Sc", 0.0692, 0.3496, 0.5122], ["O", 0.0302, 0.518, 0.4845], ["Tb", 0.1517, 0.8894, 0.6946], ["O", 0.6571, 0.1492, 0.6861], ["O", 0.1722, 0.6173, 0.5972], ["O", 0.5428, 0.7489, 0.7125], ["O", 0.8711, 0.3873, 0.9791], ["Tb", 0.6566, 0.3762, 0.8423], ["O", 0.886, 0.2722, 0.6425], ["O", 0.958, 0.0686, 0.6035], ["O", 0.7767, 0.2421, 0.8802], ["O", 0.7202, 0.7092, 0.486], ["O", 0.2744, 0.2496, 0.8851], ["O", 0.3333, 0.3455, 0.7181], ["Tb", 0.0332, 0.6133, 0.6561], ["O", 0.4776, 0.0274, 0.9061], ["Tb", 0.8674, 0.6447, 0.8395], ["O", 0.2433, 0.8432, 0.5479], ["Tb", 0.1362, 0.8525, 0.9003], ["O", 0.0337, 0.2502, 0.95], ["Sc", 0.043, 0.2333, 0.6114], ["O", 0.9604, 0.3167, 0.5598], ["O", 0.9848, 0.7778, 0.6939], ["Sc", 0.5983, 0.6216, 0.5303], ["Tb", 0.3323, 0.2361, 0.5355], ["O", 0.6889, 0.5499, 0.9656], ["O", 0.7145, 0.2122, 0.4833], ["O", 0.5007, 0.0439, 0.4814], ["O", 0.5188, 0.4995, 0.8775], ["Sc", 0.3324, 0.0456, 0.6163], ["Sc", 0.4308, 0.3639, 0.7726], ["O", 0.192, 0.2321, 0.4786], ["Tb", 0.5473, 0.2536, 0.6374], ["O", 0.0054, 0.4699, 0.8315], ["Sc", 0.8109, 0.086, 0.6444], ["O", 0.3054, 0.7304, 0.7784], ["O", 0.8881, 0.3621, 0.4523], ["Tb", 0.5443, 0.9521, 0.6938], ["O", 0.2483, 0.7069, 0.6811], ["O", 0.2204, 0.0148, 0.8604], ["O", 0.4372, 0.5783, 0.6178], ["O", 0.3696, 0.8732, 0.981], ["O", 0.1513, 0.3884, 0.64], ["O", 0.0807, 0.3001, 0.7641], ["Sc", 0.3131, 0.1453, 0.7239], ["O", 0.9919, 0.7897, 0.8597], ["Tb", 0.8884, 0.0969, 0.8488], ["Tb", 0.6562, 0.5944, 0.6327], ["Tb", 0.9213, 0.3705, 0.9003], ["O", 0.2159, 0.4112, 0.5425]]}, "structure_after_r2scan": {"lattice_angstrom": [[10.88, 0.0, 0.0], [0.0, 10.88, 0.0], [0.0, 0.0, 31.109]], "sites_fractional": [["Si", 0.9785, 0.9731, 0.4457], ["Si", 0.2588, 0.2754, 0.4346], ["Si", 0.9738, 0.4833, 0.4369], ["Si", 0.2753, 0.7639, 0.4331], ["Si", 0.4752, 0.988, 0.4339], ["Si", 0.7737, 0.267, 0.4408], ["Si", 0.4739, 0.4732, 0.44], ["Si", 0.7636, 0.767, 0.4389], ["Si", 0.1206, 0.3843, 0.3921], ["Si", 0.3652, 0.1279, 0.3923], ["Si", 0.1208, 0.8742, 0.397], ["Si", 0.3808, 0.6192, 0.3927], ["Si", 0.6264, 0.3729, 0.3977], ["Si", 0.8778, 0.1194, 0.3986], ["Si", 0.624, 0.8771, 0.3949], ["Si", 0.868, 0.6264, 0.3946], ["Si", 0.9988, 0.2459, 0.3512], ["Si", 0.2429, 0.9977, 0.35], ["Si", 0.0003, 0.7489, 0.3509], ["Si", 0.2502, 0.5032, 0.3486], ["Si", 0.5019, 0.2503, 0.3509], ["Si", 0.7517, 0.0021, 0.3511], ["Si", 0.5032, 0.7485, 0.3498], ["Si", 0.7449, 0.4981, 0.3507], ["Si", 0.125, 0.125, 0.306], ["Si", 0.375, 0.375, 0.306], ["Si", 0.125, 0.625, 0.306], ["Si", 0.375, 0.875, 0.306], ["Si", 0.625, 0.125, 0.306], ["Si", 0.875, 0.375, 0.306], ["Si", 0.625, 0.625, 0.306], ["Si", 0.875, 0.875, 0.306], ["Si", 0.0, 0.0, 0.2623], ["Si", 0.25, 0.25, 0.2623], ["Si", 0.0, 0.5, 0.2623], ["Si", 0.25, 0.75, 0.2623], ["Si", 0.5, 0.0, 0.2623], ["Si", 0.75, 0.25, 0.2623], ["Si", 0.5, 0.5, 0.2623], ["Si", 0.75, 0.75, 0.2623], ["Si", 0.125, 0.375, 0.2186], ["Si", 0.375, 0.125, 0.2186], ["Si", 0.125, 0.875, 0.2186], ["Si", 0.375, 0.625, 0.2186], ["Si", 0.625, 0.375, 0.2186], ["Si", 0.875, 0.125, 0.2186], ["Si", 0.625, 0.875, 0.2186], ["Si", 0.875, 0.625, 0.2186], ["Si", 0.0, 0.25, 0.1749], ["Si", 0.25, 0.0, 0.1749], ["Si", 0.0, 0.75, 0.1749], ["Si", 0.25, 0.5, 0.1749], ["Si", 0.5, 0.25, 0.1749], ["Si", 0.75, 0.0, 0.1749], ["Si", 0.5, 0.75, 0.1749], ["Si", 0.75, 0.5, 0.1749], ["Si", 0.125, 0.125, 0.1311], ["Si", 0.375, 0.375, 0.1311], ["Si", 0.125, 0.625, 0.1311], ["Si", 0.375, 0.875, 0.1311], ["Si", 0.625, 0.125, 0.1311], ["Si", 0.875, 0.375, 0.1311], ["Si", 0.625, 0.625, 0.1311], ["Si", 0.875, 0.875, 0.1311], ["Si", 0.9997, 0.0008, 0.0861], ["Si", 0.2482, 0.2512, 0.0853], ["Si", 0.002, 0.5006, 0.0878], ["Si", 0.2559, 0.745, 0.0871], ["Si", 0.498, 0.0005, 0.0866], ["Si", 0.7543, 0.2453, 0.0887], ["Si", 0.4993, 0.5015, 0.0864], ["Si", 0.7488, 0.7523, 0.0856], ["Si", 0.127, 0.383, 0.041], ["Si", 0.3727, 0.1245, 0.0413], ["Si", 0.129, 0.8716, 0.0457], ["Si", 0.3791, 0.6235, 0.0386], ["Si", 0.6296, 0.3716, 0.0477], ["Si", 0.8768, 0.1285, 0.0403], ["Si", 0.6211, 0.8769, 0.0405], ["Si", 0.8792, 0.626, 0.0439], ["Si", 0.9767, 0.285, 0.9989], ["Si", 0.2638, 0.9762, 0.9997], ["Si", 0.0271, 0.7297, 0.0015], ["Si", 0.2338, 0.5215, 0.9933], ["Si", 0.5205, 0.2392, 0.0029], ["Si", 0.7235, 0.0276, 0.9992], ["Si", 0.4778, 0.7741, 0.9942], ["Si", 0.7642, 0.4836, 0.0046], ["O", 0.6929, 0.9373, 0.6441], ["O", 0.867, 0.5253, 0.6288], ["O", 0.7142, 0.9655, 0.544], ["O", 0.1288, 0.629, 0.9832], ["Sc", 0.6263, 0.1139, 0.9091], ["O", 0.6821, 0.2043, 0.5869], ["O", 0.6672, 0.4014, 0.6467], ["O", 0.7577, 0.7653, 0.7874], ["O", 0.3934, 0.3176, 0.5946], ["O", 0.3172, 0.187, 0.7916], ["O", 0.446, 0.9582, 0.8254], ["Tb", 0.8667, 0.8909, 0.7423], ["Sc", 0.127, 0.1337, 0.9105], ["O", 0.704, 0.9915, 0.8627], ["Sc", 0.792, 0.3745, 0.5902], ["O", 0.4052, 0.1248, 0.6684], ["Sc", 0.6059, 0.8896, 0.5911], ["Tb", 0.1248, 0.6587, 0.5308], ["O", 0.587, 0.2825, 0.7798], ["Sc", 0.9284, 0.4294, 0.7723], ["O", 0.1959, 0.1488, 0.5749], ["Sc", 0.3836, 0.1171, 0.8565], ["O", 0.7714, 0.4986, 0.8826], ["O", 0.327, 0.4347, 0.8238], ["Sc", 0.4564, 0.8514, 0.8914], ["O", 0.4776, 0.3018, 0.9591], ["O", 0.0679, 0.9685, 0.7596], ["O", 0.4481, 0.065, 0.5599], ["O", 0.7074, 0.7372, 0.5782], ["O", 0.5188, 0.2402, 0.8729], ["O", 0.1409, 0.1677, 0.6966], ["O", 0.9854, 0.0053, 0.9026], ["O", 0.0275, 0.015, 0.492], ["O", 0.9989, 0.4862, 0.7123], ["O", 0.2349, 0.6991, 0.4766], ["O", 0.7641, 0.5072, 0.7917], ["O", 0.7305, 0.5763, 0.7006], ["Sc", 0.7031, 0.1672, 0.7483], ["Tb", 0.0785, 0.9725, 0.5609], ["Tb", 0.1651, 0.3212, 0.827], ["O", 0.8975, 0.0446, 0.6971], ["Tb", 0.3893, 0.625, 0.8329], ["O", 0.3018, 0.7652, 0.876], ["O", 0.3227, 0.9634, 0.7301], ["Sc", 0.6221, 0.8962, 0.814], ["O", 0.5207, 0.7435, 0.9448], ["O", 0.0221, 0.2296, 0.8651], ["O", 0.1943, 0.0123, 0.9555], ["O", 0.3745, 0.3608, 0.4542], ["Sc", 0.3958, 0.3706, 0.9092], ["Tb", 0.3194, 0.7545, 0.6141], ["O", 0.8412, 0.2963, 0.7371], ["O", 0.9826, 0.79, 0.5486], ["O", 0.9819, 0.7966, 0.9577], ["O", 0.5495, 0.7447, 0.8486], ["Tb", 0.2549, 0.921, 0.7981], ["Sc", 0.657, 0.6265, 0.7538], ["Sc", 0.8218, 0.4145, 0.6838], ["Sc", 0.9905, 0.1422, 0.7408], ["Sc", 0.6346, 0.1196, 0.5298], ["Sc", 0.6359, 0.6135, 0.9123], ["Sc", 0.2827, 0.4635, 0.6043], ["O", 0.3755, 0.8756, 0.4506], ["O", 0.7524, 0.9855, 0.9501], ["O", 0.4812, 0.551, 0.7661], ["Sc", 0.8596, 0.8664, 0.9155], ["O", 0.4879, 0.7777, 0.548], ["O", 0.4499, 0.904, 0.6288], ["O", 0.8566, 0.0841, 0.7821], ["O", 0.8676, 0.8674, 0.4581], ["Sc", 0.1448, 0.357, 0.7044], ["O", 0.6706, 0.4968, 0.5667], ["O", 0.6512, 0.9814, 0.7546], ["O", 0.5152, 0.5325, 0.4847], ["O", 0.6245, 0.1383, 0.9842], ["O", 0.2808, 0.4722, 0.9475], ["Sc", 0.8133, 0.8159, 0.5317], ["Sc", 0.3949, 0.9037, 0.5198], ["Sc", 0.3765, 0.6804, 0.7273], ["O", 0.7589, 0.7351, 0.8945], ["O", 0.194, 0.9357, 0.6275], ["Sc", 0.0626, 0.3526, 0.5114], ["O", 0.027, 0.5233, 0.4848], ["Tb", 0.1416, 0.9002, 0.6941], ["O", 0.6527, 0.1513, 0.6867], ["O", 0.1684, 0.6217, 0.599], ["O", 0.5367, 0.7555, 0.7161], ["O", 0.8686, 0.3875, 0.9815], ["Tb", 0.6488, 0.3761, 0.844], ["O", 0.8844, 0.2759, 0.6437], ["O", 0.958, 0.0727, 0.6047], ["O", 0.7709, 0.2409, 0.8811], ["O", 0.7186, 0.7123, 0.486], ["O", 0.2673, 0.2471, 0.8873], ["O", 0.3222, 0.347, 0.7203], ["Tb", 0.0289, 0.6165, 0.6567], ["O", 0.4702, 0.0265, 0.9084], ["Tb", 0.8578, 0.6476, 0.8412], ["O", 0.2452, 0.8503, 0.5493], ["Tb", 0.1359, 0.8509, 0.904], ["O", 0.0301, 0.2512, 0.9516], ["Sc", 0.0412, 0.2382, 0.6113], ["O", 0.9579, 0.3229, 0.5608], ["O", 0.9785, 0.7807, 0.6949], ["Sc", 0.5987, 0.6257, 0.5303], ["Tb", 0.3307, 0.2456, 0.5349], ["O", 0.6848, 0.5482, 0.9683], ["O", 0.7164, 0.2188, 0.4855], ["O", 0.5079, 0.0403, 0.4816], ["O", 0.513, 0.4988, 0.88], ["Sc", 0.3302, 0.0514, 0.6153], ["Sc", 0.4224, 0.3662, 0.7738], ["O", 0.1883, 0.2362, 0.4795], ["Tb", 0.5447, 0.2549, 0.6363], ["O", 0.9963, 0.4667, 0.8335], ["Sc", 0.8086, 0.0899, 0.644], ["O", 0.2955, 0.731, 0.7803], ["O", 0.8894, 0.3636, 0.4541], ["Tb", 0.5397, 0.9575, 0.6937], ["O", 0.2432, 0.7185, 0.6822], ["O", 0.2133, 0.0129, 0.8628], ["O", 0.4315, 0.5827, 0.6212], ["O", 0.3646, 0.8716, 0.984], ["O", 0.1461, 0.3921, 0.6413], ["O", 0.072, 0.3021, 0.765], ["Sc", 0.3076, 0.1475, 0.7247], ["O", 0.9862, 0.7886, 0.8642], ["Tb", 0.8813, 0.0906, 0.8506], ["Tb", 0.6502, 0.5971, 0.6334], ["Tb", 0.9167, 0.37, 0.9011], ["O", 0.2081, 0.4183, 0.5434]]}, "definitions": "The barrier for holes is the channel's valence edge less the insulator's, and that for electrons is the insulator's conduction edge less the channel's. By our own rule, the glass's valence edge passes over one filled level for every 20 anions, which in oxides usually puts it 0.2 to 0.7 eV under the highest, and with nitrogen can put it further. Its conduction edge passes over up to as many empty levels that are spread over fewer than ten atoms.", "run_times": ["r²SCAN and HSE06 on the channel's crystal in our DFT code (8 atoms): 26 s on 16 vCPUs (Intel Xeon).", "melt, quench and vibrations of the glass with PET-MAD, 6 runs (100 atoms): 1,749 to 2,711 s each on 4 vCPUs (AMD EPYC).", "r²SCAN relaxation of the glass in our DFT code, 6 runs (100 atoms): 180 to 730 s each on 16 vCPUs (AMD EPYC, Intel Xeon).", "levels of the glass in our DFT code, once with HSE06 and twice with dielectric-dependent PBE0, 6 runs (100 atoms): 211 to 545 s each on 16 vCPUs (AMD EPYC, Intel Xeon).", "melt and quench of the insulator on the channel with PET-MAD, 10 runs (219 atoms): 532 to 1,207 s each on 16 vCPUs (AMD EPYC, Intel Xeon).", "r²SCAN relaxation of the stack in our DFT code, 10 runs (219 atoms): 108 to 505 s each on 16 vCPUs (AMD EPYC, Intel Xeon)."]}